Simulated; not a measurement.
{"series": "decomposition of an adsorbed fragment, as the face changes (reaction: PH₂* → PH* + H*; crystal: 4H-SiC; cover of the other sites: H; other atom's group: nothing)", "what_changes": "the face", "about": "These values are gathered from the members' own records, and the series may have further members that aren't given here. A pair of members is compared in the methods that have both. The methods disagree on it if two put it in opposite orders, each by more than any stated margin, and it's otherwise too close to tell if one is within that margin. Signs are counted likewise. A percentage is null where the mean size is within the margin. Agreement between methods doesn't show that they're right.", "quantities": [{"quantity": "the barrier from the lowest earlier minimum on the surface to the saddle, in eV", "methods_and_checks": ["Plane-wave PAW DFT on slabs in the DFT code, with no zero-point terms. A learned potential proposed the structures, r²SCAN+rVV10 converged them, and any other method is a single point on those. This sort of step missed our check against measurements. Against a barrier that we estimated from the measured lifetime of SiH₃ on Si(001) and an assumed prefactor, with zero-point terms added and the lowest of our mechanisms, r²SCAN+rVV10 was 0.34 eV too low (36% of its size). On the same structures the error was 0.34 eV (37%) in HSE06-D3(BJ), 0.53 eV (56%) in rev-vdW-DF2, 0.40 eV (43%) in RPBE. RPBE has no dispersion term, so can put a state that dispersion binds, as it does a large adsorbed molecule, far too high. The methods' agreement is therefore also counted without it. A value “on a cluster” is a hybrid's on the slab, corrected to the named method on a cluster that is cut from it, and so isn't independent of that hybrid's."], "members": [{"member": "(000-1) with bilayer steps, at two neighbouring atoms of a step's edge (Si–PH₂ and bare Si)", "r²SCAN+rVV10": 0.4, "CCSD(T) on a cluster": 0.53, "HSE06-D3(BJ)": 0.4, "rev-vdW-DF2": 0.35, "RPBE": 0.39, "ωB97M-V": 0.52}, {"member": "(000-1), at two neighbouring top atoms (C–PH₂ and bare C)", "r²SCAN+rVV10": 0.51, "CCSD(T) on a cluster": 0.62, "HSE06-D3(BJ)": 0.49, "rev-vdW-DF2": 0.4, "RPBE": 0.44, "ωB97M-V on a cluster": 0.66}, {"member": "(0001) with bilayer steps, at two neighbouring atoms of a step's edge (C–PH₂ and bare C)", "r²SCAN+rVV10": 0.56, "CCSD(T) on a cluster": 0.69, "HSE06-D3(BJ)": 0.54, "rev-vdW-DF2": 0.44, "RPBE": 0.49, "ωB97M-V": 0.72}, {"member": "(0001), at two neighbouring top atoms (Si–PH₂ and bare Si)", "r²SCAN+rVV10": 0.38, "CCSD(T) on a cluster": 0.53, "HSE06-D3(BJ)": 0.39, "rev-vdW-DF2": 0.32, "RPBE": 0.35, "ωB97M-V": 0.52}, {"member": "(11-20), at two bonded surface atoms (Si–PH₂ and bare C)", "r²SCAN+rVV10": 1.02, "CCSD(T) on a cluster": 1.07, "HSE06-D3(BJ)": 1.01, "rev-vdW-DF2": 0.91, "RPBE": 0.95, "ωB97M-V": 1.12}], "agreement": {"margin": 0.03, "all methods but CCSD(T) on a cluster and RPBE and ωB97M-V on a cluster": {"on_each_member's_sign": {"agree": 5, "disagree": 0}, "on_each_pair's_order": {"agree": 9, "disagree": 0, "too_close_to_tell": 1}}, "all methods": {"on_each_member's_sign": {"agree": 5, "disagree": 0}, "on_each_pair's_order": {"agree": 9, "disagree": 0, "too_close_to_tell": 1}}, "HSE06-D3(BJ) against r²SCAN+rVV10": {"on_each_member's_sign": {"agree": 5, "disagree": 0}, "on_each_pair's_order": {"agree": 9, "disagree": 0, "too_close_to_tell": 1}, "mean_difference": -0.008, "mean_absolute_difference_as_percent_of_the_mean_size": 2.1, "mean_absolute_difference_in_changes_between_members_as_percent_of_their_mean_size": 5.6}, "rev-vdW-DF2 against r²SCAN+rVV10": {"on_each_member's_sign": {"agree": 5, "disagree": 0}, "on_each_pair's_order": {"agree": 9, "disagree": 0, "too_close_to_tell": 1}, "mean_difference": -0.09, "mean_absolute_difference_as_percent_of_the_mean_size": 15.7, "mean_absolute_difference_in_changes_between_members_as_percent_of_their_mean_size": 13.2}, "ωB97M-V against r²SCAN+rVV10": {"on_each_member's_sign": {"agree": 4, "disagree": 0}, "on_each_pair's_order": {"agree": 5, "disagree": 0, "too_close_to_tell": 1}, "mean_difference": 0.13, "mean_absolute_difference_as_percent_of_the_mean_size": 22.0, "mean_absolute_difference_in_changes_between_members_as_percent_of_their_mean_size": 9.6}, "CCSD(T) on a cluster against r²SCAN+rVV10": {"on_each_member's_sign": {"agree": 5, "disagree": 0}, "on_each_pair's_order": {"agree": 9, "disagree": 0, "too_close_to_tell": 1}, "mean_difference": 0.114, "mean_absolute_difference_as_percent_of_the_mean_size": 19.9, "mean_absolute_difference_in_changes_between_members_as_percent_of_their_mean_size": 15.3}, "RPBE against r²SCAN+rVV10": {"on_each_member's_sign": {"agree": 5, "disagree": 0}, "on_each_pair's_order": {"agree": 9, "disagree": 0, "too_close_to_tell": 1}, "mean_difference": -0.05, "mean_absolute_difference_as_percent_of_the_mean_size": 8.7, "mean_absolute_difference_in_changes_between_members_as_percent_of_their_mean_size": 11.1}}}, {"quantity": "the largest rise on the whole way from the reactants to the products, any desorption included, in eV", "methods_and_checks": ["Plane-wave PAW DFT on slabs in the DFT code, with no zero-point terms. A learned potential proposed the structures, r²SCAN+rVV10 converged them, and any other method is a single point on those. This sort of step missed our check against measurements. Against a barrier that we estimated from the measured lifetime of SiH₃ on Si(001) and an assumed prefactor, with zero-point terms added and the lowest of our mechanisms, r²SCAN+rVV10 was 0.34 eV too low (36% of its size). On the same structures the error was 0.34 eV (37%) in HSE06-D3(BJ), 0.53 eV (56%) in rev-vdW-DF2, 0.40 eV (43%) in RPBE. RPBE has no dispersion term, so can put a state that dispersion binds, as it does a large adsorbed molecule, far too high. The methods' agreement is therefore also counted without it. A value “on a cluster” is a hybrid's on the slab, corrected to the named method on a cluster that is cut from it, and so isn't independent of that hybrid's."], "members": [{"member": "(000-1) with bilayer steps, at two neighbouring atoms of a step's edge (Si–PH₂ and bare Si)", "r²SCAN+rVV10": 0.4, "CCSD(T) on a cluster": 0.53, "HSE06-D3(BJ)": 0.4, "rev-vdW-DF2": 0.35, "RPBE": 0.39, "ωB97M-V": 0.52}, {"member": "(000-1), at two neighbouring top atoms (C–PH₂ and bare C)", "r²SCAN+rVV10": 0.51, "CCSD(T) on a cluster": 0.62, "HSE06-D3(BJ)": 0.49, "rev-vdW-DF2": 0.4, "RPBE": 0.44, "ωB97M-V on a cluster": 0.66}, {"member": "(0001) with bilayer steps, at two neighbouring atoms of a step's edge (C–PH₂ and bare C)", "r²SCAN+rVV10": 0.56, "CCSD(T) on a cluster": 0.69, "HSE06-D3(BJ)": 0.54, "rev-vdW-DF2": 0.44, "RPBE": 0.49, "ωB97M-V": 0.72}, {"member": "(0001), at two neighbouring top atoms (Si–PH₂ and bare Si)", "r²SCAN+rVV10": 0.38, "CCSD(T) on a cluster": 0.53, "HSE06-D3(BJ)": 0.39, "rev-vdW-DF2": 0.32, "RPBE": 0.35, "ωB97M-V": 0.52}, {"member": "(11-20), at two bonded surface atoms (Si–PH₂ and bare C)", "r²SCAN+rVV10": 1.02, "CCSD(T) on a cluster": 1.07, "HSE06-D3(BJ)": 1.01, "rev-vdW-DF2": 0.91, "RPBE": 0.95, "ωB97M-V": 1.12}], "agreement": {"margin": 0.03, "all methods but CCSD(T) on a cluster and RPBE and ωB97M-V on a cluster": {"on_each_member's_sign": {"agree": 5, "disagree": 0}, "on_each_pair's_order": {"agree": 9, "disagree": 0, "too_close_to_tell": 1}}, "all methods": {"on_each_member's_sign": {"agree": 5, "disagree": 0}, "on_each_pair's_order": {"agree": 9, "disagree": 0, "too_close_to_tell": 1}}, "HSE06-D3(BJ) against r²SCAN+rVV10": {"on_each_member's_sign": {"agree": 5, "disagree": 0}, "on_each_pair's_order": {"agree": 9, "disagree": 0, "too_close_to_tell": 1}, "mean_difference": -0.008, "mean_absolute_difference_as_percent_of_the_mean_size": 2.1, "mean_absolute_difference_in_changes_between_members_as_percent_of_their_mean_size": 5.6}, "rev-vdW-DF2 against r²SCAN+rVV10": {"on_each_member's_sign": {"agree": 5, "disagree": 0}, "on_each_pair's_order": {"agree": 9, "disagree": 0, "too_close_to_tell": 1}, "mean_difference": -0.09, "mean_absolute_difference_as_percent_of_the_mean_size": 15.7, "mean_absolute_difference_in_changes_between_members_as_percent_of_their_mean_size": 13.2}, "ωB97M-V against r²SCAN+rVV10": {"on_each_member's_sign": {"agree": 4, "disagree": 0}, "on_each_pair's_order": {"agree": 5, "disagree": 0, "too_close_to_tell": 1}, "mean_difference": 0.13, "mean_absolute_difference_as_percent_of_the_mean_size": 22.0, "mean_absolute_difference_in_changes_between_members_as_percent_of_their_mean_size": 9.6}, "CCSD(T) on a cluster against r²SCAN+rVV10": {"on_each_member's_sign": {"agree": 5, "disagree": 0}, "on_each_pair's_order": {"agree": 9, "disagree": 0, "too_close_to_tell": 1}, "mean_difference": 0.114, "mean_absolute_difference_as_percent_of_the_mean_size": 19.9, "mean_absolute_difference_in_changes_between_members_as_percent_of_their_mean_size": 15.3}, "RPBE against r²SCAN+rVV10": {"on_each_member's_sign": {"agree": 5, "disagree": 0}, "on_each_pair's_order": {"agree": 9, "disagree": 0, "too_close_to_tell": 1}, "mean_difference": -0.05, "mean_absolute_difference_as_percent_of_the_mean_size": 8.7, "mean_absolute_difference_in_changes_between_members_as_percent_of_their_mean_size": 11.1}}}, {"quantity": "the reaction energy, in eV", "methods_and_checks": ["Plane-wave PAW DFT on slabs in the DFT code, with no zero-point terms. A learned potential proposed the structures, r²SCAN+rVV10 converged them, and any other method is a single point on those. This sort of step missed our check against measurements. Against a barrier that we estimated from the measured lifetime of SiH₃ on Si(001) and an assumed prefactor, with zero-point terms added and the lowest of our mechanisms, r²SCAN+rVV10 was 0.34 eV too low (36% of its size). On the same structures the error was 0.34 eV (37%) in HSE06-D3(BJ), 0.53 eV (56%) in rev-vdW-DF2, 0.40 eV (43%) in RPBE. RPBE has no dispersion term, so can put a state that dispersion binds, as it does a large adsorbed molecule, far too high. The methods' agreement is therefore also counted without it. A value “on a cluster” is a hybrid's on the slab, corrected to the named method on a cluster that is cut from it, and so isn't independent of that hybrid's."], "members": [{"member": "(000-1) with bilayer steps, at two neighbouring atoms of a step's edge (Si–PH₂ and bare Si)", "r²SCAN+rVV10": -0.41, "HSE06-D3(BJ)": -0.45, "rev-vdW-DF2": -0.37, "RPBE": -0.32, "ωB97M-V": -0.54}, {"member": "(000-1), at two neighbouring top atoms (C–PH₂ and bare C)", "r²SCAN+rVV10": -0.95, "CCSD(T) on a cluster": -1.02, "HSE06-D3(BJ)": -0.99, "rev-vdW-DF2": -0.96, "RPBE": -0.94, "ωB97M-V on a cluster": -1.0}, {"member": "(0001) with bilayer steps, at two neighbouring atoms of a step's edge (C–PH₂ and bare C)", "r²SCAN+rVV10": -1.05, "CCSD(T) on a cluster": -1.15, "HSE06-D3(BJ)": -1.09, "rev-vdW-DF2": -1.06, "RPBE": -1.04, "ωB97M-V": -1.13}, {"member": "(0001), at two neighbouring top atoms (Si–PH₂ and bare Si)", "r²SCAN+rVV10": -0.32, "CCSD(T) on a cluster": -0.41, "HSE06-D3(BJ)": -0.35, "rev-vdW-DF2": -0.28, "RPBE": -0.25, "ωB97M-V": -0.43}, {"member": "(11-20), at two bonded surface atoms (Si–PH₂ and bare C)", "r²SCAN+rVV10": -0.82, "CCSD(T) on a cluster": -0.95, "HSE06-D3(BJ)": -0.9, "rev-vdW-DF2": -0.82, "RPBE": -0.77, "ωB97M-V": -0.93}], "agreement": {"margin": 0.03, "all methods but RPBE and CCSD(T) on a cluster and ωB97M-V on a cluster": {"on_each_member's_sign": {"agree": 5, "disagree": 0}, "on_each_pair's_order": {"agree": 10, "disagree": 0}}, "all methods": {"on_each_member's_sign": {"agree": 5, "disagree": 0}, "on_each_pair's_order": {"agree": 10, "disagree": 0}}, "HSE06-D3(BJ) against r²SCAN+rVV10": {"on_each_member's_sign": {"agree": 5, "disagree": 0}, "on_each_pair's_order": {"agree": 10, "disagree": 0}, "mean_difference": -0.046, "mean_absolute_difference_as_percent_of_the_mean_size": 6.5, "mean_absolute_difference_in_changes_between_members_as_percent_of_their_mean_size": 5.0}, "rev-vdW-DF2 against r²SCAN+rVV10": {"on_each_member's_sign": {"agree": 5, "disagree": 0}, "on_each_pair's_order": {"agree": 10, "disagree": 0}, "mean_difference": 0.012, "mean_absolute_difference_as_percent_of_the_mean_size": 2.8, "mean_absolute_difference_in_changes_between_members_as_percent_of_their_mean_size": 7.5}, "ωB97M-V against r²SCAN+rVV10": {"on_each_member's_sign": {"agree": 4, "disagree": 0}, "on_each_pair's_order": {"agree": 6, "disagree": 0}, "mean_difference": -0.107, "mean_absolute_difference_as_percent_of_the_mean_size": 16.5, "mean_absolute_difference_in_changes_between_members_as_percent_of_their_mean_size": 5.8}, "RPBE against r²SCAN+rVV10": {"on_each_member's_sign": {"agree": 5, "disagree": 0}, "on_each_pair's_order": {"agree": 10, "disagree": 0}, "mean_difference": 0.046, "mean_absolute_difference_as_percent_of_the_mean_size": 6.5, "mean_absolute_difference_in_changes_between_members_as_percent_of_their_mean_size": 11.0}, "CCSD(T) on a cluster against r²SCAN+rVV10": {"on_each_member's_sign": {"agree": 4, "disagree": 0}, "on_each_pair's_order": {"agree": 6, "disagree": 0}, "mean_difference": -0.0975, "mean_absolute_difference_as_percent_of_the_mean_size": 12.4, "mean_absolute_difference_in_changes_between_members_as_percent_of_their_mean_size": 8.2}}}]}